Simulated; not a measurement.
{"formula": "RbBe2MoF8", "space_group": "R-3", "property": "Bader charges", "method": {"name": "r²SCAN+U (U = 2.7 eV on Mo), with Bader's analysis of the density", "program": "our DFT code", "known_error": "In our tests on over 100 crystals, our DFT code's and VASP's mean charges of an element differed by 0.01 e in the median, and by about 0.3 e at most, in perchlorates, where our DFT code's match a calculation with all the electrons."}, "notes": ["Sites are numbered by element in the order of the structure's list, and are given only where an element's atoms differ by 0.05 e or more.", "A Bader charge is not an oxidation state: in a salt it's usually smaller, and in an alloy it also counts how the atoms share the space.", "Our own script averages the atoms' charges, and gives any maximum of the density on a bond between two like atoms of a non-metal or metalloid to those atoms.", "The remaining notes are on the crystal's structure and ground state.", "The gap in r²SCAN+U may be too narrow, but a U on Mo or W can also open a gap in a crystal that is really a metal.", "r²SCAN+U can choose the wrong magnetic order, or give one to a crystal that really has none."], "caution": "The crystal's structure or ground state is in some doubt; see the notes after the results.", "values": {"mean_charges_e": {"Rb": 0.93, "Be": 1.78, "Mo": 2.23, "F": -0.84}, "charges_of_unlike_sites_e": {"F1": -0.89, "F2": -0.82}, "mean_basin_volumes_Å3": {"Rb": 26.9, "Be": 1.3, "Mo": 12.6, "F": 15.4}}, "structure": {"cell": {"a": 4.874, "c": 24.562}, "sites": [["Rb", "3a", 0, 0, 0], ["Be", "6c", 0, 0, 0.2411], ["Mo", "3b", 0, 0, 0.5], ["F", "6c", 0, 0, 0.3013], ["F", "18f", 0.0169, 0.308, 0.2172]], "relaxed_in": "r²SCAN+U (U = 2.7 eV on Mo)", "starting_structure": "a calculated one from the Alexandria database"}, "ground_state": {"method": "r²SCAN+U", "program": "our DFT code", "energy_above_hull_meV_per_atom": 5, "magnetic_order": "ferromagnetic", "kind_of_order_is_decided_in_this_method": false}, "notes_on_the_results": {"notes": ["The remaining notes are on the crystal's structure and ground state.", "The magnetic order is undecided, since the lowest states are too close to rank with confidence."]}, "run_times": {"this_property": ["Our DFT code, r²SCAN+U single point with Bader charges (12 atoms, 256 k-points, spin-polarised): 11 s on 16 vCPUs (Intel Xeon)."]}}